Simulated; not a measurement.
{"formula": "C14H16N2", "space_group": "P2_1/c", "property": "relaxed structure and formation energy", "method": {"name": "r²SCAN+rVV10", "program": "dft", "known_error": "On molecular and organic crystals with hydrogen in our tests, none with a Hubbard U, it put 14 formation energies 0.1 eV per atom below their measured enthalpies, and made volumes 5% too small, on average. Its competing phases and elements may have used any of our builds. Put on one zero, their energies agreed within 0.13 meV per atom in nine of ten, but about one magnetic run in fifty ended in another state."}, "notes": ["The hull is built from a list of measured and predicted phases of these elements, in the same method. Most of those were relaxed by a learned potential and then loosely by DFT, which in a few left the potential's cell as it was.", "The formation energy leaves out zero-point energy, which matters with so much hydrogen, and in our tests those of compounds rich in N–H bonds lay 0.06 to 0.19 eV per atom below their measured enthalpies.", "The cohesive energy is relative to free atoms, and not to free molecules.", "An organic compound can lie far above the hull and still keep, since its bonds change only over high barriers.", "The groups are judged by their atoms' distances, and leave out bonds to metals.", "A label such as C1 counts that element's sites, in the structure's order.", "The formation energy is relative to graphite, H₂ molecules and N₂ molecules.", "Our list of phases has no other structure of this formula, so none was compared.", "In a crystal of molecules, the gap in r²SCAN+rVV10 was typically 35 to 45% narrower than by G₀W₀ in our tests."], "structure": {"cell": {"a": 5.795, "b": 7.575, "c": 12.275, "beta": 89.46}, "sites": [["C", "4e", 0.0243, 0.2117, 0.2457], ["C", "4e", 0.0407, 0.1697, 0.1354], ["C", "4e", 0.1945, 0.1612, 0.3184], ["C", "4e", 0.2336, 0.076, 0.0986], ["C", "4e", 0.3895, 0.0668, 0.2816], ["C", "4e", 0.4058, 0.0266, 0.1697], ["C", "4e", 0.4239, 0.5582, 0.037], ["H", "4e", 0.0947, 0.7084, 0.4199], ["H", "4e", 0.1237, 0.7155, 0.724], ["H", "4e", 0.1748, 0.1945, 0.4039], ["H", "4e", 0.249, 0.0401, 0.0133], ["H", "4e", 0.2436, 0.5439, 0.0133], ["H", "4e", 0.3082, 0.0569, 0.6838], ["H", "4e", 0.4704, 0.6969, 0.0238], ["H", "4e", 0.4445, 0.0463, 0.8589], ["N", "4e", 0.4395, 0.5128, 0.1505]], "relaxed_in": "r²SCAN+rVV10", "before_relaxation": {"source": "a measured one from the Crystallography Open Database", "space_group": "P2_1/c", "cell": {"a": 5.883, "b": 8.022, "c": 12.387, "beta": 90.19}, "sites": [["C", "4e", 0.0357, 0.2079, 0.2441], ["C", "4e", 0.0518, 0.1681, 0.1371], ["C", "4e", 0.1982, 0.157, 0.317], ["C", "4e", 0.2349, 0.0758, 0.1022], ["C", "4e", 0.3834, 0.0639, 0.2824], ["C", "4e", 0.3972, 0.0249, 0.1732], ["C", "4e", 0.4289, 0.5544, 0.0364], ["H", "4e", 0.0594, 0.7028, 0.4115], ["H", "4e", 0.0873, 0.7295, 0.732], ["H", "4e", 0.1842, 0.185, 0.3895], ["H", "4e", 0.2475, 0.0482, 0.0295], ["H", "4e", 0.2708, 0.546, 0.0146], ["H", "4e", 0.34, 0.056, 0.6784], ["H", "4e", 0.4754, 0.6696, 0.0275], ["H", "4e", 0.4801, 0.0371, 0.8517], ["N", "4e", 0.4488, 0.5097, 0.1487]]}}, "values": {"formation_energy_eV_per_atom": -0.051, "energy_above_hull_meV_per_atom": 140, "cohesive_energy_eV_per_atom": 4.89, "band_gap_eV": 3.24, "gap_is_direct": false, "least_direct_gap_eV": 3.27, "density_g_per_cm3": 1.31, "volume_Å3_per_atom": 8.42, "magnetic_order": "none", "covalent_groups_of_non_metals_per_formula_unit": {"C14H16N2": 1}, "dimensions_of_bonding": 0, "is_polar": false, "nearest_neighbours_Å": {"H–N": 1.01, "C–H": 1.08, "C–N": 1.36}, "neighbours": {"C1, C2, C3, C4 and C6": "1 H at 1.08 to 1.09 Å and 2 C at 1.38 to 1.41 Å (C–C–C 119 to 121°)", "C5": "1 N at 1.36 Å and 2 C at 1.41 Å", "C7": "2 H at 1.09 and 1.10 Å (107° apart), 1 N at 1.44 Å and 1 C at 1.54 Å (N–C–C 113°)", "H1, H2, H3, H4, H5, H7 and H8": "1 C at 1.08 to 1.10 Å", "H6": "1 N at 1.01 Å", "N": "1 H at 1.01 Å and 2 C at 1.36 and 1.44 Å (C–N–C 125°)"}, "lowest_mixture_of_other_formulas": [{"formula": "CH4", "space_group": "I-43m", "share_of_atoms": 0.391, "formation_energy_eV_per_atom": -0.258, "structure_is_from": "the Materials Project"}, {"formula": "C", "share_of_atoms": 0.359}, {"formula": "NH3", "space_group": "P2_13", "share_of_atoms": 0.25, "formation_energy_eV_per_atom": -0.365, "structure_is_from": "the Materials Project"}], "energy_above_that_mixture_meV_per_atom": 140}, "measured": ["Measured at 292 K: a = 5.883 Å, b = 8.022 Å, c = 12.387 Å and β = 90.19° (Lennartson et al., Acta Crystallographica E, 2005; COD 2205665). The relaxed volume is 7.8% smaller. In the measured cell, the relaxed fractional coordinates put every atom but H within 0.08 Å of its measured place, and every H within 0.27 Å. A measured place of H is often rough, above all where it was found with X-rays, which hardly see H and put it too near the atom that it is bonded to."], "notes_on_the_results": {"notes": ["DFT reaches this structure both by itself and after a learned potential has taken the relaxation's first steps. No distortion of lower symmetry was looked for, except any that an order of spins or orbitals brings, so the crystal may be unstable against one.", "Its volume ends 8% smaller than in the measured structure from which it began. The calculation leaves out thermal and zero-point expansion.", "The strongest bonds, judged by their lengths, form separate C₁₄H₁₆N₂ groups, and the shortest contact between those is H–H at 2.20 Å. Between atoms other than H it is C–N at 3.33 Å.", "No moments survive from a start with parallel spins.", "The band gap is indirect, from Γ to a point near k = (0.47, 0.03, −0.23). The least direct gap lies at a point near k = (0.48, 0, 0.15). Here k is in the reciprocal axes of the conventional cell."]}, "run_times": {"relaxation_and_ground_state": ["The learned potential PET-MAD, first guess at the structure, which DFT may not use (64 atoms): 19 s on 4 vCPUs (Intel Xeon).", "r²SCAN+rVV10 single point, 2 runs (64 atoms, spin-polarised): 11 s (16 k-points) and 14 s (18 k-points) on 16 vCPUs (AMD EPYC).", "r²SCAN+rVV10 relaxation, 5 runs (64 atoms): from 10 s (16 k-points, 2 steps) to 28 s (18 k-points, 13 steps) on 16 vCPUs (AMD EPYC), summing to 88 s.", "r²SCAN+rVV10 single point with band energies, 3 runs (64 atoms, 16 k-points): from 12 s (bands at 36 k-points) to 17 s (bands at 56 k-points) on 16 vCPUs (AMD EPYC), summing to 42 s.", "Together these used 43 vCPU-minutes."]}}